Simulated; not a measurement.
{"formula": "LaSeF", "space_group": "P-6m2", "property": "phonon spectrum", "method": {"name": "harmonic phonons by finite displacements in r²SCAN", "program": "The DFT code for the forces and phonopy 4.13 for the interpolation, with our own scripts for the force constants and sums", "known_error": "In our tests of r²SCAN on insulators without moments, the highest optical frequency at Γ, without any longitudinal shift, was typically 1.3% from the measured one (91 crystals) and the entropy at 298 K 1.2% (62), with nine in ten within about 6 and 4%, but one soft polar mode was 30% too low."}, "notes": ["The force constants are from frozen waves at 12 distinct wavevectors, on a superlattice that is at least 16 Å across.", "The LO–TO splitting is from Born charges and ε∞ found by perturbation theory with r²SCAN.", "The optical frequencies at Γ are without the shift of the longitudinal modes.", "The sums over the modes are given whether or not the crystal survives to each temperature, and leave out anharmonicity and thermal expansion.", "An instability between the calculated wavevectors could be missed, as could a weak one to a uniform strain.", "The Debye temperature is that of a Debye spectrum with the same mean frequency, and can lie far from the usual one, which rests on the sound waves.", "The dispersion's lines are in the reciprocal axes of the conventional cell, and run from Γ up to the wave that doubles the primitive cell. A point with * is interpolated, which is least sure for the lowest branches, and can make a real mode imaginary. At ζ = 0 the longitudinal modes have their shift for that direction.", "The remaining notes are on the crystal's structure and ground state.", "The gap in r²SCAN is typically 20 to 30% too narrow, by our tests."], "caution": "The crystal's structure or ground state is in some doubt; see the notes after the results.", "structure": {"cell": {"a": 4.199, "c": 4.206}, "sites": [["La", "1a", 0, 0, 0], ["Se", "1d", "1/3", "2/3", 0.5], ["F", "1e", "2/3", "1/3", 0]], "relaxed_in": "r²SCAN", "starting_structure": "a calculated one from the Alexandria database"}, "values": {"has_imaginary_modes": false, "highest_frequency_cm-1": 373, "optical_frequencies_at_gamma_cm-1": [122, 129, 129, 217, 304, 304], "highest_longitudinal_frequency_at_gamma_cm-1": 373, "frequencies_at_zone_boundary_cm-1": {"A": [68, 68, 114, 114, 143, 175, 239, 303, 303], "M": [72, 91, 108, 125, 139, 194, 208, 298, 336], "L": [93, 97, 118, 123, 130, 162, 223, 297, 326]}, "dispersion_cm-1": {"(ζ, 0, 0)": {"ζ = 0": [0, 0, 0, 122, 129, 173, 217, 304, 373], "ζ = 1/8*": [27, 29, 60, 122, 128, 173, 216, 303, 370], "ζ = 1/4": [51, 56, 109, 122, 124, 175, 213, 301, 359], "ζ = 3/8*": [67, 78, 116, 124, 135, 185, 209, 299, 344], "ζ = 1/2": [72, 91, 108, 125, 139, 194, 208, 298, 336]}, "(ζ, ζ, 0)": {"ζ = 0": [0, 0, 0, 122, 129, 173, 217, 304, 373], "ζ = 1/6*": [57, 73, 118, 123, 125, 173, 212, 301, 353], "ζ = 1/4": [71, 108, 128, 129, 135, 174, 207, 299, 331], "ζ = 1/3*": [74, 121, 132, 132, 153, 160, 206, 300, 319], "ζ = 1/2": [72, 91, 108, 125, 139, 194, 208, 298, 336]}, "(0, 0, ζ)": {"ζ = 0": [0, 0, 0, 129, 129, 205, 240, 304, 304], "ζ = 1/8*": [24, 24, 47, 128, 128, 203, 240, 303, 303], "ζ = 1/4": [45, 45, 90, 123, 123, 196, 240, 303, 303], "ζ = 3/8*": [61, 61, 117, 117, 125, 185, 239, 303, 303], "ζ = 1/2": [68, 68, 114, 114, 143, 175, 239, 303, 303]}}, "density_of_states": {"bin_width_cm-1": 20, "percent_of_modes": [0, 1, 2, 6, 12, 13, 22, 3, 7, 1, 7, 5, 0, 0, 7, 5, 8, 2, 0]}, "mean_frequency_cm-1": 172, "mean_frequency_by_element_cm-1": {"La": 121, "Se": 129, "F": 268}, "debye_temperature_of_the_mean_frequency_K": 331, "widest_gap_cm-1": 57, "branch_groups": [{"branches": 7, "range_cm-1": [0, 240], "kinetic_energy_percent": {"Se": 42, "La": 42, "F": 16}}, {"branches": 2, "range_cm-1": [297, 373], "kinetic_energy_percent": {"F": 93}}], "zero_point_energy_meV_per_atom": 32.1, "vibrational_free_energy_meV_per_atom": {"50 K": 32, "100 K": 28, "200 K": 9, "298 K": -21, "600 K": -155, "1000 K": -392}, "vibrational_entropy_J_per_K_mol_atoms": {"50 K": 3.4, "100 K": 11.4, "200 K": 24.5, "298 K": 33.5, "600 K": 50.3, "1000 K": 62.9}, "isochoric_heat_capacity_J_per_K_mol_atoms": {"50 K": 7.5, "100 K": 15.6, "200 K": 21.6, "298 K": 23.3, "600 K": 24.5, "1000 K": 24.8}, "isochoric_specific_heat_at_298_K_J_per_g_K": 0.295, "mean_on_site_force_constant_N_per_m": {"La": 141, "Se": 84, "F": 85}, "rms_displacement_along_one_axis_at_298_K_Å": {"La": 0.078, "Se": 0.087, "F": 0.098}, "rms_displacement_along_one_axis_at_0_K_Å": {"La": 0.034, "Se": 0.043, "F": 0.061}, "rms_displacement_by_axis_at_298_K_Å": {"La": {"c": 0.085, "perpendicular to c": 0.075}, "Se": {"c": 0.083, "perpendicular to c": 0.09}, "F": {"c": 0.116, "perpendicular to c": 0.088}}}, "ground_state": {"method": "r²SCAN", "program": "dft", "energy_above_hull_meV_per_atom": 16, "magnetic_order": "none"}, "notes_on_the_results": {"notes": ["The zone's boundary is listed only where a wave doubles the cell. The softest mode there has 93% of its kinetic energy on La, and moves the atoms mostly perpendicular to c. La moves furthest.", "The remaining notes are on the crystal's structure and ground state.", "The crystal lies 16 meV per atom above another structure of this formula, one from the Materials Project in space group P6_3/mmc."]}, "run_times": {"this_property": ["r²SCAN single point, 15 runs: from 9 s (3 atoms, 8×8×8 k-mesh) to 50 s (6 atoms, 256 k-points) on 4 vCPUs, summing to 6.8 min.", "r²SCAN single point, 28 runs (12 atoms, 128 k-points): 11 to 34 s each on 16 vCPUs, summing to 8.5 min.", "r²SCAN DFPT permittivity and Born charges with their ground state (3 atoms, 7×7×7 k-mesh, further k-points of its own for the field's response): 20 s on 4 vCPUs (Intel Xeon).", "phonopy, phonon spectrum and thermal properties from given force constants (3 atoms): 2 s on 4 vCPUs (AMD EPYC).", "phonopy, phonon density of states from given force constants (3 atoms): 2 s on 4 vCPUs (AMD EPYC).", "phonopy, phonon dispersion from given force constants (3 atoms): 2 s on 4 vCPUs (AMD EPYC).", "Together these used 2.8 vCPU-hours."]}}